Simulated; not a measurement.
{"formula": "ZrTi2Au", "space_group": "P4_2/mmc", "property": "magnetic ground state among collinear orders", "method": {"name": "r²SCAN", "program": "dft", "known_error": "On metals with no moment on V to Ni or in an f shell in our tests, it told rightly whether a magnet has a net moment or is an antiferromagnet in 4 of 7, gave moments to 7 of 18 that have no magnetic order, and made weak magnets' moments several times too large. Its competing phases and elements may have used any of our builds. Put on one zero, their energies agreed within 0.13 meV per atom in nine of ten, but about one magnetic run in fifty ended in another state."}, "notes": ["The moments are spins alone, and a site's is that within a sphere whose radius is about 0.4 of its atom's shortest bond.", "The values with spin–orbit coupling rest on a further run, with no atom moved and the spins started along c. All the others leave it out."], "caution": "Some of these results are doubtful; see the notes after them.", "structure": {"cell": {"a": 5.239, "c": 5.274}, "sites": [["Zr", "2e", 0, 0, 0.25], ["Ti", "4k", 0.2564, 0.5, 0.5], ["Au", "2c", 0, 0.5, 0]], "relaxed_in": "r²SCAN", "starting_structure": "a calculated one from the Open Quantum Materials Database"}, "values": {"magnetic_order": "antiferromagnetic", "kind_of_order_is_decided_in_this_method": true, "net_moment_μB_per_formula_unit": 0.0, "site_moments_μB": {"Ti": [0.47, -0.47]}, "with_spin_orbit": {"sizes_of_spin_moments_μB": {"Ti": 0.46}}, "without_it_on_the_same_k_points": {"sizes_of_spin_moments_μB": {"Ti": 0.47}}, "list_of_orders": [{"order": "spins opposed in all of the Ti–Ti pairs at 2.67 Å and all at 3.20 Å", "energy_meV_per_magnetic_atom": -14.8}, {"order": "the ground state's order (spins opposed in all of the Ti–Ti pairs at 2.67 Å and none at 3.20 Å)", "energy_meV_per_magnetic_atom": -14.8}, {"order": "no moments", "energy_meV_per_magnetic_atom": 0}]}, "ground_state": {"method": "r²SCAN", "program": "dft", "energy_above_hull_meV_per_atom": 52}, "notes_on_the_results": {"notes": ["By their coarse meshes of k-points, the list's energies can be several meV off.", "Spins are parallel out to 2.55 Å, and opposed in all of the Ti–Ti pairs at 2.69 Å and in none at 3.20 Å. The spins form (110) layers 1.9 Å apart, two up and two down. DFT often gives a metal weak moments that the real one lacks, so this one's may not be real.", "This is the lowest state found from eight collinear starts. The list's distances and energies, per Ti, are from rougher runs with fewer k-points, on the structure relaxed from parallel spins. With the two compared states relaxed and with the full k-points, this state lies 15.7 meV per Ti below the state without moments."]}}